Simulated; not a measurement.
{"material": "amorphous SiO₂/largely crystalline HfO₂ with an oxide layer of 75% Nb and 25% Mg", "family": "dipole layers between amorphous silica and largely crystalline hafnia", "design": {"dopant": "Mg", "codopant": "Nb", "share": 75}, "added_cations_1e14_per_cm2": {"Mg": 1.81, "Nb": 5.44}, "method": "Learned potentials made this structure. NEP89 quenched the two films, and PET-MAD relaxed them, and then, with every mass set to 25 u, melted the middle of the stack at 5000 K, held it at 3200 K for 4.5 ps, cooled it to 1400 K in 9 ps and then to 100 K, and relaxed it. r²SCAN at 500 eV (PAW, Γ point, dipole correction) then relaxed it for up to 12 steps, towards 0.12 eV/Å. Atoms tagged 0 stayed where the potentials put them, and those tagged 2 moved as one body. The undoped stacks' and crystalline oxides' values were calculated beforehand in the DFT code, with the same PAW files. A threshold shift is the vacuum step of a blank, which is the same stack with a layer of HfO₂, less this stack's.", "check_against_measurements": "This method missed its check: for six elements, differences between mean shifts were 0.32 V off, where 0.25 was allowed and predicting no change gives 0.44. That supports a large change's direction, and not its size. The other quantities are unchecked. No measured shift was compared for Nb.", "limits": "There is no silicon channel, gate metal or fixed charge, and the layer was put at the interface by hand. The potentials have no explicit long-range electrostatics. PET-MAD's energies favour large dipoles more than r²SCAN's do, so it probably exaggerates differences between layers. The slab's free faces can set its gap. The melt's height is fixed by an assumed volume for each oxide, which the added thickness mostly repeats.", "note": "This is one small glass. Its step scatters from glass to glass by 0.6 to 1.2 V, depending on the layer, so only the mean of many is a prediction. A state's shares are as the DFT code divides it among the atoms, and another division would give other shares.", "zero_of_the_shifts": "The blank only adds HfO₂ to HfO₂, which should shift nothing, yet its vacuum step lies 0.26 ± 0.05 V from that of the stack with no layer, for an unknown cause. So the zero of these shifts is unsure by about that much, and those from the blank were mostly more negative than the measured ones. This layer's mean shift is negative from the blank and positive from the stack with no layer, so the calculation doesn't show which way it moves a threshold.", "threshold_shift_of_all_cells_V": {"mean": -0.23, "standard_error": 0.07, "cells": 128, "mean_from_the_stack_with_no_layer": 0.035}, "r2SCAN": {"vacuum_step_hafnia_less_silica_eV": -1.15, "slab_gap_eV": 2.917, "highest_filled_state_shares": {"O": 0.95, "Si": 0.03, "Hf": 0.01, "Nb": 0.0, "Mg": 0.01}, "lowest_empty_state_shares": {"O": 0.31, "Si": 0.01, "Hf": 0.03, "Nb": 0.65, "Mg": 0.0}, "threshold_shift_V": -0.794, "largest_force_left_eV_per_angstrom": 0.087, "dopants": {"Mg": {"effective_coordination_number": 3.75, "oxygen_bond_angstrom": 2.024, "share_of_its_oxygens_on_Si": 0.38, "share_of_its_oxygens_on_Hf": 0.62}, "Nb": {"effective_coordination_number": 4.73, "oxygen_bond_angstrom": 1.926, "share_of_its_oxygens_on_Si": 0.27, "share_of_its_oxygens_on_Hf": 0.58}}, "Si_O_Si_bridges": 43, "oxygens_on_one_Si": 10, "O_O_bonds": 0}, "structure_from_the_learned_potentials": {"cell_angstrom": [10.5, 10.5, 30.0], "elements": "O O O O O Si Si O Si Si Si Si O O O O O O Si O O O Si O Si Si O Si Si O O O O O O Si O O O O Si O O O O Si Si Si O O O Si Si Si O O O O O O O Si O O O Si O O Si Si O O Hf Hf O Hf Hf O Hf O O O O O Hf O O O O Hf O O Hf Hf Hf Hf Hf O Hf O O Hf Hf O O O O O O O O Hf O O Hf O Hf O O O O O Hf O O Hf O O O O O Hf O O O O Hf O Hf O O O Hf O O O O O Nb Nb O O O O O O O Nb Mg Nb Nb O O O O Nb O O Mg", "tags": "1110001010101101001111000100110001011100111010110101001111011100011100002121211222111211111221211111222121112222222222212111111221222111211212221111111111111111111111111", "positions_angstrom": [[7.14, 0.644, 9.863], [1.055, 8.136, 9.83], [6.829, 5.839, 15.77], [3.056, 2.138, 5.582], [9.836, 2.84, 7.875], [6.588, 8.017, 8.832], [10.487, 7.175, 12.935], [6.633, 6.939, 7.628], [2.31, 9.14, 10.165], [5.746, 5.693, 7.14], [8.157, 3.998, 12.052], [9.728, 3.36, 6.321], [9.235, 9.787, 10.698], [6.452, 0.381, 14.815], [7.892, 8.933, 8.677], [5.807, 1.209, 12.211], [4.562, 0.267, 6.75], [6.863, 2.815, 7.815], [6.314, 6.24, 11.276], [4.789, 5.875, 10.811], [7.92, 2.548, 11.387], [6.662, 7.497, 10.342], [1.737, 2.535, 6.416], [1.404, 1.349, 7.492], [3.181, 6.99, 6.995], [0.826, 6.534, 10.153], [0.522, 5.616, 8.824], [4.098, 9.515, 7.616], [9.094, 9.871, 12.295], [1.421, 4.688, 13.835], [2.936, 9.624, 8.768], [5.341, 8.984, 8.505], [10.031, 4.957, 6.446], [4.766, 9.554, 13.275], [1.696, 6.51, 6.594], [0.882, 1.129, 11.476], [3.426, 8.199, 10.911], [2.945, 7.931, 15.602], [3.284, 7.019, 8.63], [5.412, 4.876, 8.501], [6.048, 10.48, 13.288], [0.452, 1.66, 10.015], [7.459, 5.098, 11.054], [1.871, 3.975, 7.184], [0.664, 7.037, 16.1], [6.883, 3.196, 6.22], [9.598, 6.762, 15.687], [3.527, 6.695, 10.249], [3.531, 8.483, 6.494], [10.233, 0.582, 12.56], [0.426, 2.668, 5.46], [0.503, 3.558, 13.118], [5.512, 3.273, 8.615], [0.095, 1.511, 8.448], [10.315, 6.552, 11.43], [9.788, 8.615, 12.983], [2.214, 5.876, 10.704], [9.667, 6.344, 14.094], [6.562, 4.777, 6.091], [7.554, 9.927, 12.734], [1.556, 7.399, 13.374], [8.407, 10.242, 9.398], [9.449, 0.382, 8.35], [4.343, 6.039, 6.415], [8.344, 2.953, 5.613], [6.588, 1.75, 10.919], [5.57, 2.746, 10.127], [7.298, 4.11, 13.449], [0.892, 5.282, 7.286], [4.426, 1.811, 6.373], [4.299, 2.592, 7.796], [5.72, 2.302, 5.525], [7.415, 1.706, 24.11], [1.493, 8.872, 16.727], [2.162, 0.563, 24.529], [7.67, 7.364, 20.511], [3.915, 1.713, 24.109], [5.581, 4.269, 20.899], [0.861, 7.61, 20.5], [2.16, 5.816, 24.537], [0.412, 2.966, 22.531], [9.162, 8.256, 24.478], [5.929, 1.952, 19.959], [7.48, 5.454, 19.442], [1.811, 1.452, 17.937], [5.667, 0.562, 24.532], [0.604, 0.974, 19.634], [2.326, 6.362, 20.419], [5.415, 9.96, 18.381], [9.73, 10.231, 18.933], [0.274, 0.068, 17.091], [0.41, 5.492, 22.722], [3.91, 6.966, 24.107], [4.051, 2.905, 20.444], [9.163, 9.624, 23.0], [6.857, 0.214, 19.677], [4.252, 6.089, 19.884], [0.789, 2.315, 16.347], [7.517, 3.346, 20.162], [9.277, 4.001, 20.907], [9.16, 5.814, 24.54], [0.412, 1.709, 24.11], [5.664, 9.627, 23.004], [8.465, 3.573, 18.175], [5.662, 5.818, 24.536], [0.405, 8.536, 18.694], [3.849, 4.224, 18.925], [5.512, 9.811, 20.878], [7.415, 0.241, 22.712], [5.662, 3.005, 24.484], [9.163, 3.001, 24.492], [2.162, 9.63, 23.001], [2.159, 8.258, 24.473], [0.412, 8.218, 22.52], [7.413, 6.963, 24.109], [0.412, 0.244, 22.714], [9.162, 4.373, 23.017], [7.422, 2.964, 22.531], [5.659, 8.259, 24.479], [9.555, 6.812, 20.64], [3.913, 8.218, 22.521], [8.516, 1.518, 19.974], [0.375, 2.865, 20.428], [3.462, 2.267, 17.007], [2.162, 3.644, 20.965], [7.578, 9.759, 15.988], [7.266, 7.955, 18.568], [7.417, 8.213, 22.522], [3.911, 5.491, 22.724], [5.356, 6.102, 17.947], [3.916, 0.244, 22.716], [5.662, 4.379, 23.014], [2.164, 3.004, 24.484], [2.671, 10.021, 17.871], [8.752, 8.104, 15.932], [1.563, 10.118, 14.908], [0.411, 6.965, 24.106], [5.717, 6.976, 20.765], [3.711, 9.798, 19.745], [9.161, 0.558, 24.53], [3.234, 1.29, 19.616], [7.414, 5.49, 22.723], [2.16, 4.377, 23.013], [3.914, 2.966, 22.527], [8.543, 9.408, 20.43], [4.05, 5.977, 14.063], [0.959, 3.316, 18.61], [6.101, 3.688, 17.502], [2.417, 6.155, 14.807], [5.573, 8.051, 17.798], [10.224, 2.644, 14.2], [2.1, 9.303, 20.857], [9.101, 0.238, 15.063], [1.424, 2.452, 12.269], [9.766, 4.125, 12.206], [9.193, 5.46, 16.63], [2.799, 5.091, 16.364], [5.997, 5.241, 14.281], [10.228, 3.814, 17.191], [7.37, 5.055, 17.608], [0.217, 1.003, 15.058], [8.013, 10.498, 17.831], [4.978, 3.904, 15.175], [6.296, 6.534, 12.856], [5.945, 8.484, 16.082], [4.202, 3.902, 16.961], [1.897, 10.356, 11.2], [3.864, 7.904, 18.877], [3.047, 9.0, 13.828]]}, "structure_after_r2SCAN": {"cell_angstrom": [10.5, 10.5, 30.0], "elements": "O O O O O Si Si O Si Si Si Si O O O O O O Si O O O Si O Si Si O Si Si O O O O O O Si O O O O Si O O O O Si Si Si O O O Si Si Si O O O O O O O Si O O O Si O O Si Si O O Hf Hf O Hf Hf O Hf O O O O O Hf O O O O Hf O O Hf Hf Hf Hf Hf O Hf O O Hf Hf O O O O O O O O Hf O O Hf O Hf O O O O O Hf O O Hf O O O O O Hf O O O O Hf O Hf O O O Hf O O O O O Nb Nb O O O O O O O Nb Mg Nb Nb O O O O Nb O O Mg", "tags": "1110001010101101001111000100110001011100111010110101001111011100011100002121211222111211111221211111222121112222222222212111111221222111211212221111111111111111111111111", "positions_angstrom": [[7.102, 0.59, 9.831], [1.072, 8.11, 9.84], [6.994, 5.599, 15.659], [3.056, 2.138, 5.582], [9.836, 2.84, 7.875], [6.588, 8.017, 8.832], [10.534, 7.078, 12.876], [6.633, 6.939, 7.628], [2.332, 9.105, 10.156], [5.746, 5.693, 7.14], [8.224, 3.942, 11.909], [9.728, 3.36, 6.321], [9.246, 9.786, 10.682], [6.454, 0.235, 14.798], [7.892, 8.933, 8.677], [5.908, 1.192, 12.216], [4.562, 0.267, 6.75], [6.863, 2.815, 7.815], [6.371, 6.202, 11.231], [4.826, 5.861, 10.8], [7.984, 2.503, 11.225], [6.683, 7.491, 10.333], [1.737, 2.535, 6.416], [1.404, 1.349, 7.492], [3.181, 6.99, 6.995], [0.85, 6.506, 10.142], [0.522, 5.616, 8.824], [4.098, 9.515, 7.616], [9.12, 9.783, 12.28], [1.446, 4.573, 13.779], [2.936, 9.624, 8.768], [5.341, 8.984, 8.505], [10.031, 4.957, 6.446], [4.801, 9.494, 13.142], [1.696, 6.51, 6.594], [0.902, 1.066, 11.459], [3.442, 8.165, 10.911], [3.047, 7.748, 15.441], [3.284, 7.019, 8.63], [5.412, 4.876, 8.501], [6.075, 10.415, 13.25], [0.464, 1.637, 10.017], [7.508, 5.06, 10.94], [1.871, 3.975, 7.184], [0.815, 6.737, 15.97], [6.883, 3.196, 6.22], [9.727, 6.534, 15.59], [3.552, 6.665, 10.242], [3.531, 8.483, 6.494], [10.26, 0.502, 12.556], [0.426, 2.668, 5.46], [0.489, 3.457, 13.105], [5.512, 3.273, 8.615], [0.095, 1.511, 8.448], [10.307, 6.482, 11.373], [9.831, 8.522, 12.931], [2.241, 5.841, 10.68], [9.714, 6.195, 13.985], [6.562, 4.777, 6.091], [7.587, 9.816, 12.741], [1.604, 7.265, 13.282], [8.405, 10.237, 9.389], [9.449, 0.382, 8.35], [4.343, 6.039, 6.415], [8.344, 2.953, 5.613], [6.609, 1.723, 10.88], [5.57, 2.729, 10.125], [7.364, 3.993, 13.297], [0.892, 5.282, 7.286], [4.426, 1.811, 6.373], [4.299, 2.592, 7.796], [5.72, 2.302, 5.525], [7.58, 1.203, 23.896], [1.528, 8.637, 16.533], [2.328, 0.059, 24.315], [7.8, 6.931, 20.267], [4.08, 1.21, 23.895], [5.787, 3.791, 20.708], [0.966, 7.236, 20.239], [2.325, 5.313, 24.323], [0.577, 2.463, 22.317], [9.328, 7.752, 24.265], [6.092, 1.531, 19.712], [7.594, 5.009, 19.286], [1.999, 1.156, 17.727], [5.832, 0.059, 24.319], [0.802, 0.64, 19.449], [2.394, 5.967, 20.152], [5.574, 9.494, 18.161], [9.852, 9.963, 18.738], [0.37, -0.127, 16.92], [0.575, 4.988, 22.508], [4.075, 6.463, 23.893], [4.238, 2.495, 20.235], [9.328, 9.12, 22.786], [6.987, -0.212, 19.479], [4.324, 5.733, 19.644], [1.069, 2.057, 16.094], [7.666, 2.926, 19.942], [9.419, 3.564, 20.7], [9.325, 5.311, 24.326], [0.577, 1.206, 23.896], [5.829, 9.124, 22.79], [8.658, 3.22, 17.933], [5.827, 5.315, 24.322], [0.522, 8.252, 18.472], [3.998, 3.846, 18.76], [5.638, 9.372, 20.655], [7.58, -0.262, 22.498], [5.827, 2.501, 24.27], [9.328, 2.498, 24.278], [2.327, 9.126, 22.787], [2.324, 7.754, 24.259], [0.577, 7.714, 22.306], [7.578, 6.46, 23.895], [0.577, -0.259, 22.5], [9.327, 3.87, 22.804], [7.587, 2.46, 22.317], [5.824, 7.755, 24.265], [9.689, 6.395, 20.384], [4.078, 7.715, 22.307], [8.68, 1.082, 19.739], [0.56, 2.511, 20.207], [3.648, 1.99, 16.812], [2.345, 3.243, 20.757], [7.655, 9.524, 15.81], [7.401, 7.397, 18.254], [7.582, 7.71, 22.309], [4.077, 4.987, 22.51], [5.399, 5.679, 17.7], [4.081, -0.259, 22.503], [5.828, 3.875, 22.8], [2.329, 2.5, 24.27], [2.788, 9.69, 17.648], [8.985, 7.934, 15.852], [1.606, 9.921, 14.702], [0.576, 6.462, 23.892], [5.842, 6.554, 20.495], [3.842, 9.397, 19.506], [9.326, 0.054, 24.316], [3.428, 0.897, 19.387], [7.579, 4.987, 22.509], [2.325, 3.873, 22.799], [4.079, 2.463, 22.313], [8.64, 8.972, 20.159], [4.153, 5.793, 13.903], [1.118, 2.986, 18.386], [6.275, 3.33, 17.274], [2.532, 5.969, 14.704], [5.706, 7.626, 17.514], [10.182, 2.578, 14.191], [2.265, 8.873, 20.638], [9.142, 0.114, 14.972], [1.447, 2.341, 12.308], [9.83, 4.034, 12.104], [9.348, 5.208, 16.496], [2.968, 4.866, 16.213], [6.092, 5.105, 14.166], [10.421, 3.525, 16.934], [7.537, 4.703, 17.437], [0.287, 0.82, 14.875], [8.105, 10.132, 17.652], [5.096, 3.712, 14.982], [6.424, 6.471, 12.81], [6.1, 8.144, 15.82], [4.373, 3.639, 16.777], [1.92, 10.313, 11.187], [3.982, 7.518, 18.621], [3.107, 8.849, 13.689]]}, "run_times": ["melt and quench of 2 cells with the learned potential PET-MAD, 64 runs (169 atoms): 3,470 to 7,090 s each on 4 vCPUs (AMD EPYC, Intel Xeon).", "r²SCAN relaxation, 128 runs (169 atoms): 114 to 1,054 s each on 16 vCPUs (AMD EPYC, Intel Xeon).", "HSE06 single point, 4 runs (169 atoms): 475 to 845 s each on 16 vCPUs (AMD EPYC, Intel Xeon)."]}